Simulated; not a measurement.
{"formula": "ScPtAu2", "space_group": "I4/mmm", "property": "orbital make-up of the electronic states", "method": {"name": "r²SCAN, with Löwdin's projections of the states", "program": "our DFT code", "known_error": "In our tests on 61 crystals, our DFT code and VASP agreed within 0.05 eV on a centre and 1 point on a share nine times in ten, but another choice of orbitals often changes a share by 10 to 60% of itself, and typically moves a centre by 0.1 eV, or by 0.3 for an early metal's d and 0.7 for a metal's p."}, "notes": ["Our DFT code projects the states on free atoms' orbitals, made orthogonal by Löwdin's method, and our own script averages over energy, so counts and shares are approximate.", "A shell's centre is the mean energy of the middle 80% of its filled states, over all its element's atoms, and its marks are the means around their 10% and 90% points. Its count includes its share of the bonds, so a formally empty shell has one too.", "Energies are from the Fermi level, and states are counted down to −12 eV, or −17 for Sc 3d. A shell may have gaps between its marks, so its centre is a mean and needn't be a level. Weight in a distant band can pull a mark far out, and the centre too.", "Densities of states are of both spins, and are converged to about 5%, except beside narrow peaks and in dips. Those at the Fermi level are averaged over about 0.1 eV, so beside a steep edge they take in its tail.", "The d shell of Sc is wide enough to take in part of the neighbours' states, so its weight in the filled states and at the Fermi level can be too high.", "These states are calculated without spin–orbit coupling, which would split Au 5d and Pt 5d."], "caution": "Some of these results are doubtful; see the notes after them.", "values": {"filled_shells": {"Sc 3d": {"electrons_per_atom": 1.9, "centre_eV": -3.23, "lower_mark_eV": -6.5, "upper_mark_eV": -0.5}, "Pt 5d": {"electrons_per_atom": 9.1, "centre_eV": -3.31, "lower_mark_eV": -5.8, "upper_mark_eV": -1.8}, "Au 5d": {"electrons_per_atom": 9.6, "centre_eV": -5.1, "lower_mark_eV": -6.7, "upper_mark_eV": -2.8}}, "states_at_the_fermi_level_per_eV_per_atom": 0.41, "mean_states_per_eV_per_atom_in_ranges_from_the_fermi_level": {"−1.5 to 0 eV": 0.28, "−0.3 to 0 eV": 0.32, "0 to 0.3 eV": 0.41, "0 to 1.5 eV": 0.46}, "shares_at_the_fermi_level_percent": {"Sc 3d": 25, "Au 5d": 16, "Pt 5d": 9, "the rest": 49}, "states_at_the_fermi_level_per_eV_per_atom_of_its_element": {"Sc 3d": 0.42, "Pt 5d": 0.15, "Au 5d": 0.13}}, "structure": {"cell": {"a": 3.969, "c": 8.67}, "sites": [["Sc", "2a", 0, 0, 0], ["Pt", "2b", 0, 0, 0.5], ["Au", "4d", 0, 0.5, 0.25]], "relaxed_in": "r²SCAN", "starting_structure": "a calculated one from the Alexandria database"}, "ground_state": {"method": "r²SCAN", "program": "our DFT code", "energy_above_hull_meV_per_atom": 47, "magnetic_order": "none"}, "notes_on_the_results": {"notes": ["Within 1.5 eV of the Fermi level the density of states, per eV and atom and averaged over about 0.1 eV, is highest (0.63) at the lower end of that range. Within 1.5 eV of the Fermi level it is lowest (0.24) at −0.50 eV.", "The rest of the states lies in shells that aren't named, such as most elements' outer s, or in no orbital, as between the atoms. At the Fermi level it is so large that the named shells are a poor description. Most metals' empty p shells aren't projected on, so their neighbours' counts and shares take in part of that weight."]}, "run_times": {"this_property": ["Our DFT code, r²SCAN single point with density of states (4 atoms, 10×10×10 k-mesh, 18×18×18 k-mesh for the density of states): 28 s on 4 vCPUs (AMD EPYC)."]}}